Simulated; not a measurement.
{"fragment": "SiH3N(CH3)2", "formula": "SiC2H9N", "covered_by": "Cl*, 12 in the cell, or 8.9 a nm²", "face": "Mo₃Si(110)", "about": "Part of a network of reactions for the thermal atomic layer deposition of Mo3Si on itself. The slab was cut from the crystal at rev-vdW-DF2's lattice (a = 4.891 Å), and is 6.7 Å thick, with its lowest 44% of atoms held and Si outermost. In rev-vdW-DF2 it had the lowest surface energy of 15 endings of 5 low-index faces that aren't polar, each in its smallest cell, at chemical potentials midway between those of the film's equilibria with its two neighbouring solids. In rev-vdW-DF2's tests of this slab with Cl, CO and an adatom, a finer k-mesh than the energies' moved an energy of adsorption by up to 0.008 eV (0.5%), a wider cell (where the site was the same) by 0.005 eV (0.3%), and more held layers by 0.05 eV (3.1%), where the percentages are of those energies' mean size.", "method": "Plane-wave PAW DFT in our DFT code. rev-vdW-DF2 made the structures and vibrations, from starts that learned potentials proposed, and r²SCAN+rVV10, optB88-vdW and RPBE are single points on those structures. optB88-vdW is close kin to rev-vdW-DF2, so their agreement shows little. RPBE has no dispersion, so it binds large fragments too weakly, to the slab and to each other. A star marks what is adsorbed. Energies are electronic, with no zero-point energy unless they say so. PET-MAD ran with D3 dispersion. The slab is Mo48Si24, with its lowest 32 atoms held, in a cell of 1.35 nm² by 27.5 Å, with a dipole correction. Its k-mesh is 2×2 shifted for structures and 3×3 shifted for energies, which are extrapolated from a Gaussian smearing of 0.2 eV. Each energy had a search for lower electronic states. rev-vdW-DF2's also tested for a magnet, and the other methods have spin only where it found one. In a bond or a structure the slab's atoms are marked (s) and the layer's (l), and z is from the slab's highest atom under the layer alone. Atoms count as bonded within 1.22 times the sum of their covalent radii plus 0.1 Å, and hollows of different stacking aren't told apart. Wavenumbers are with the slab held still, so by the reduced mass the stretch of a bond to one of its atoms is too low, by up to about half where that atom is much the lighter. The layer is held still too, so the stretch of a heavy atom's bond to one of its light atoms can be several times too low. The layer's copies are spectators, and whatever the equation names is added to them. Every structure has that same count, which stay whole on the slab but are arranged anew, and its energy is taken against the layer alone, as its own search arranged it, which needn't be the lowest way. What is added can squeeze the spectators into the rest of a small cell, which can cost more than on a wide face at this coverage. Only a metal atom that is added, bare or in a complex, may bond to spectators, and not if one of its ligands is their like. Any other bond to one counts as another species, and so as another step. Whether such a layer would form, or last at a process's temperature, isn't tested here.", "the_layer_alone_in_rev-vdW-DF2": {"copies_by_their_bonds": {"Cl to 1 Mo": 4, "Cl to 1 Si": 4, "Cl to 1 Mo and 1 Si": 4}}, "known_errors": ["Against 9 binding energies of H, O and small molecules on Ru, Rh and Ir, derived from measurements, the mean absolute error was 0.33 eV (29% of the mean size) in rev-vdW-DF2, 0.49 (43%) in r²SCAN+rVV10, 0.33 (29%) in optB88-vdW and 0.29 (25%) in RPBE. In rev-vdW-DF2, all of them were too strong. RPBE's error is mostly that of NH₃ and two alkanes, which it binds too weakly or not at all. In rev-vdW-DF2, 7 differences between them of over 0.2 eV (0.61 on average) were 25% off, and 100% had the right sign. So rev-vdW-DF2 missed our pass mark (0.2 eV and 25%, with differences under 50% off and 85% right in sign). Trends between faces are barely tested. No measured case had a halogen, a precursor or a large ligand, or was on Mo or a compound.", "That check is of clean faces. Among spectators only two values were checked, water's binding among O on Ru and CO's barrier to burning among O on Rh (with 0.44 of a layer, against the measured 0.5), and the mean absolute error was 0.18 eV (20% of the mean size) in rev-vdW-DF2, 0.33 (37%) in r²SCAN+rVV10, 0.18 (21%) in optB88-vdW and 0.27 (30%) in RPBE. These are too few for a pass.", "A lower arrangement may exist. A fragment that is no step's reactant has seldom had such a start.", "Of 161 random states and tops on covered faces, a search twice as long from another seed found one lower by over 0.1 eV for 29 (18%), by 1.12 eV at most, and only a higher one for 25. It found one for 1 of the 2 that had none.", "In 14 random cases with no spin in the narrower cells, VASP's r²SCAN+rVV10 gave the saddles' heights over their two ends within 0.008 eV of this program's on average (1.0% of their mean size), and 0.04 eV at worst."], "search": "The learned potential PET-MAD relaxed 56 starts, and then 48 changes to the lowest. The starts brought the free molecule down onto the layer or into a hole in it, or took its poses from the clean face, so a lower form may lie behind a barrier. Some were set aside, as it broke up (5 starts). Another learned potential relaxed the lowest again. DFT relaxed 5 of the proposed structures.", "reaction": "SiH3N(CH3)2(g) → SiH3N(CH3)2*", "its_energy_eV": {"covered": {"rev-vdW-DF2": -0.43, "r²SCAN+rVV10": -0.52, "optB88-vdW": -0.54, "RPBE": 0.11, "range": "0.65 eV, 162% of their mean size (0.11 eV without RPBE)", "signs": "differ, but only by RPBE's"}, "clean": {"rev-vdW-DF2": -2.26, "r²SCAN+rVV10": -2.46, "optB88-vdW": -2.1, "RPBE": -1.1}}, "rise_from_the_clean_face_eV": {"rev-vdW-DF2": 1.83, "r²SCAN+rVV10": 1.94, "optB88-vdW": 1.56, "RPBE": 1.22, "range": "0.72 eV, 44% of their mean size (0.38 eV without RPBE)", "signs": "agree"}, "in_rev-vdW-DF2": {"bonded": "it lies clear of the slab", "bonded_on_the_clean_face": "N to 1 Si; Si to 2 Mo and 2 Si; H to 1 Mo (×2)", "bonds_to_the_slab_Å": "none, and the nearest contact is 4.25 Å", "own_bonds_Å": {"C1–N5": 1.45, "N5–C6": 1.45, "N5–Si10": 1.74, "Si10–H11": 1.49, "Si10–H12": 1.49, "Si10–H13": 1.5}, "bader_charge_e": 0.15, "bader_charges_e": {"C1": 0.34, "N5": -1.4, "C6": 0.34, "Si10": 2.76}, "work_function_eV": {"the_layer_alone": 5.84, "with_it": 5.39}, "wavenumbers_cm-1": "30 32 41 62 80 85 154 165 215 246 273 360 640 661 692 889 922 940 984 1049 1074 1113 1172 1253 1396 1418 1418 1429 1442 1465 2096 2167 2183 2860 2864 2930 2939 3006 3008", "to_the_nearest_spectators_Å": ["H2–Cl(l) 2.93", "H8–Cl(l) 3.08", "H4–Cl(l) 3.10"], "structure_Å": "C1 0.00 0.00 4.53; H2 0.72 0.23 3.72; H3 0.40 0.45 5.46; H4 -0.96 0.49 4.29; N5 -0.18 -1.44 4.64; C6 1.06 -2.16 4.88; H7 0.88 -3.25 4.84; H8 1.81 -1.90 4.12; H9 1.50 -1.92 5.87; Si10 -1.71 -2.12 5.11; H11 -1.68 -3.56 4.74; H12 -2.78 -1.37 4.39; H13 -1.97 -2.01 6.58; Cl(l) 1.30 2.25 1.68; Cl(l) 3.34 -0.17 2.09; Cl(l) -2.10 -0.18 1.48"}, "notes": ["SiH3N(CH3)2* is bound differently on the clean face (N to 1 Si; Si to 2 Mo and 2 Si; H to 1 Mo (×2)), so the two faces' values are of unlike states."], "run_times": ["a search for a fragment's layers with the learned potential PET-MAD (92 atoms): 3,029 s on 16 vCPUs (AMD EPYC).", "anneals by molecular dynamics, and relaxations with a learned potential, and not DFT (84 atoms): 100 s on one shared H100.", "relaxations with a learned potential, and not DFT, 2 runs (84 to 97 atoms): 2 s each on one shared H100.", "rev-vdW-DF2 relaxation of a slab in our DFT code, 10 runs (84 to 97 atoms): 58 to 967 s each on 16 vCPUs (AMD EPYC, Intel Xeon).", "rev-vdW-DF2 single point on a slab in our DFT code, with a search for lower electronic states, 4 runs (84 to 97 atoms): 27 to 552 s each on 16 vCPUs (AMD EPYC, Intel Xeon).", "a search for a fragment's poses with the learned potential PET-MAD (85 atoms): 787 s on 16 vCPUs (AMD EPYC).", "a search for a fragment's poses among spectators with the learned potential PET-MAD (97 atoms): 910 s on 16 vCPUs (AMD EPYC).", "r²SCAN+rVV10 single point on a slab in our DFT code, with a search for lower electronic states, 2 runs (84 to 97 atoms): 208 to 223 s each on 16 vCPUs (AMD EPYC).", "optB88-vdW single point on a slab in our DFT code, with a search for lower electronic states, 2 runs (84 to 97 atoms): 58 to 85 s each on 16 vCPUs (AMD EPYC).", "RPBE single point on a slab in our DFT code, with a search for lower electronic states, 2 runs (84 to 97 atoms): 50 to 85 s each on 16 vCPUs (AMD EPYC).", "rev-vdW-DF2 force constants of an adsorbate by finite differences in our DFT code, 3 runs (97 atoms): 439 to 867 s each on 16 vCPUs (AMD EPYC)."]}